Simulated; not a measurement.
{"property": "adsorption energy", "adsorbate": "F2", "adsorbate_name": "fluorine", "adsorbate_formula": "F2", "surface": "Mo(110), with half a layer of O in threefold hollows (2×1)", "series": ["Adsorption of fluorinating gases on Mo(110), with half a layer of O in threefold hollows (2×1), changing the gas", "Adsorption of F2 on metals with adsorbed O, changing the metal, with its usual cover of O", "Adsorption of F2 on the metals, nitrides and oxides that meet in selective deposition, changing the surface"], "definition": "The energy of the slab with one adsorbate, less those of the relaxed clean slab and the free adsorbate, so that a negative one means binding. It has no zero-point, thermal or spin–orbit term.", "method": "Plane-wave PAW DFT, with a dipole correction and Gaussian smearing of 0.2 eV, extrapolated to none. r²SCAN+rVV10 relaxed the slabs at a cutoff of 570 eV with a Γ-centred 3×3 mesh. rev-vdW-DF2, vdW-DF2 and RPBE each relaxed the lowest structure and its references again, with no search of its own (so a looser form may be lower in it) and with the slab scaled to its own lattice, at 510 eV (570 for vdW-DF2). The free adsorbate is in a box, at Γ with 0.01 eV of smearing. The DFT code's cutoffs are the middle of a smooth edge, and its single points have its search for lower electronic states. The slab's runs have no spin.", "slab": "The slab was cut from the bulk crystal, with 4 atomic layers. The lowest 2 are held at the bulk's places. Its cell has 64 Mo and 8 O, and one adsorbate on one side, which is 0.89 per nm².", "search": "The learned potential PET-MAD with D3 and another learned potential proposed poses from 208 starts and 24 further moves. DFT took a few steps in 17 trials, and went on to relax 10. The search was for the whole molecule, and didn't look for its reactions, whose products may lie much lower. Starts were put in contact, so a barrier may lie between the gas and a structure here.", "known_errors": "This sort of face wasn't checked against measurements. On others r²SCAN+rVV10 mostly bound small adsorbates too strongly, with mean errors of 23% for atoms, radicals and CO on bare metals, 31% for other molecules there and 41% on bare conducting compounds. Against the RPA on its own structures, on Cu, Ru, Mo and TiN, r²SCAN+rVV10 bound molecules more strongly by 0.42 eV on average (44%, in 38 cases), and atoms and radicals by 0.45 eV (12%, in 17). rev-vdW-DF2 did so by 21% and 13%. In 70 random cases, two searches that were at least as thorough as this one differed by over 0.05 eV in five (by up to 1.2 eV, or about 50%), and in a sixth only one of them found a minimum with the molecule whole. So a lower structure is missed in a few per cent or more. In 25 cases, 1.3 to 2 times the area moved the energy by 0.02 eV on average (1%), and 0.19 at most. On ten metallic faces two more held layers moved CO's and O's energies by 0.06 eV on average (2%), and by 0.13 at most.", "notes": ["The pattern of O is borrowed from W(110)."], "outcome": "No start stayed whole when DFT relaxed it, even one that began with no bond to the surface, so there is no value for the whole adsorbate. The rest is for the lowest product of those starts or of the same at other sites, which needn't be the lowest that there is.", "energy_of_that_product_eV": {"r²SCAN+rVV10": -8.21, "rev-vdW-DF2": -7.61, "vdW-DF2": -7.53, "RPBE": -6.87}, "agreement": "The 4 functionals agree on the sign. They span 1.34 eV, or 16% of r²SCAN+rVV10's value.", "in_r²SCAN+rVV10": {"geometry": {"about": "A bond here is a distance within 0.4 Å of the sum of two covalent radii, or 0.3 Å with H.", "binding": "It is split into 2 × F (bonded to the surface's Mo). Within the adsorbate 1 F–F bond opened.", "bonds_to_the_surface": {"adsorbate F to surface Mo (which had 1 O among its neighbours)": {"ang": [2.11, 2.11, 2.32, 2.32], "bond_index_ICOBI": [0.28, 0.28, 0.15, 0.15]}, "adsorbate F to surface Mo (which had 2 O among its neighbours)": {"ang": [2.27, 2.27], "bond_index_ICOBI": [0.17, 0.17]}}, "height_of_its_lowest_F_over_the_outermost_O_ang": 0.32, "largest_move_in_the_slab_but_for_H_ang": {"Mo": 0.11}, "shortest_distance_to_its_periodic_images_ang": 5.45}, "rVV10's_term_within_the_whole_eV": -0.2, "bader_charges_e": {"net_on_the_adsorbate's_atoms": -1.42, "at_its_closest_bonds_before_and_after": {"surface Mo (which had 2 O among its neighbours)": [0.62, 0.78], "adsorbate F": [0.0, -0.71], "surface Mo (which had 1 O among its neighbours)": [0.37, 0.63]}}, "dipole_of_the_free_adsorbate_debye": 0.0, "work_function_clean_and_covered_eV": [5.17, 5.47], "d_band_centre_of_the_clean_site_from_the_fermi_level_eV": {"Mo": -0.37}, "other_relaxed_structures": [{"binding": "It is split into 2 × F (bonded to the surface's Mo). Within the adsorbate 1 F–F bond opened. Within the slab 3 Mo–O bonds opened and 3 Mo–O bonds formed.", "energy_from_the_same_zero_eV": -8.16}], "structure": {"about": "In Å, from the slab's nearest atom, with z along the outward normal.", "cell_ang": [[10.891, 0.0, 0.0], [-3.63, 10.268, 0.0], [0.0, 0.0, 25.0]], "adsorbate": ["F -1.20 0.94 1.46", "F 0.62 -4.20 1.46"], "nearest_atoms_of_the_slab": ["Mo 0.00 0.00 0.00", "Mo 1.81 -5.13 0.00", "Mo -2.68 0.01 0.01", "Mo -0.87 -5.12 0.01", "Mo 0.83 -2.40 0.01", "Mo -0.99 2.73 0.01", "O 3.24 -4.22 1.13", "O 1.42 0.91 1.13", "O -4.08 0.97 1.13", "O -2.27 -4.17 1.13", "O 2.34 -1.64 1.15", "O 0.52 3.50 1.15", "O -3.18 -1.63 1.15", "O -1.37 -6.76 1.15", "Mo -1.79 -2.54 0.00", "Mo -3.61 2.59 0.00", "Mo 0.06 -3.82 -2.21", "Mo -1.75 1.31 -2.21", "Mo 3.72 -2.59 0.02", "Mo 1.90 2.54 0.02"]}}, "as_the_other_functionals_relaxed_it": {"rev-vdW-DF2": {"lattice_longer_by_percent": 0.1, "bond_from_its_F_to_Mo_ang": 2.11}, "vdW-DF2": {"lattice_longer_by_percent": 2.7, "bond_from_its_F_to_Mo_ang": 2.16}, "RPBE": {"lattice_longer_by_percent": 1.0, "bond_from_its_F_to_Mo_ang": 2.12}}, "orbital_levels_from_the_vacuum_eV": {"about": "An empty level within 1.2 eV of the vacuum is left out.", "r²SCAN+rVV10": {"free_adsorbate": {"highest_filled": -9.88, "lowest_empty": -5.14}}}, "runs_below": "They are those on the slab with its adsorbate, and any that ran out of memory. The references' had like inputs, and are left out with their warnings. The first steps were stopped after six on purpose, which the DFT code can call a failure.", "run_times": ["relaxations with a learned potential, and not DFT (74 atoms): 23 s on one shared H100.", "search for poses with the learned potential PET-MAD-S 1.6.0 and D3 (74 atoms): 464 s on 16 vCPUs (Intel Xeon).", "r²SCAN+rVV10 first steps from several poses in the DFT code, 5 runs (74 atoms): 530 to 5,576 s each on 8 vCPUs (AMD EPYC, Intel Xeon).", "r²SCAN+rVV10 relaxation, 9 runs (74 atoms): 224 to 3,795 s each on 8 vCPUs (AMD EPYC, Intel Xeon).", "run in the DFT code that needed more memory, 2 runs: 453 to 1,168 s each on 8 vCPUs (AMD EPYC, Intel Xeon).", "r²SCAN+rVV10 single point (74 atoms): 754 s on 16 vCPUs (Intel Xeon).", "r²SCAN+rVV10 single point (74 atoms): 387 s on 8 vCPUs (AMD EPYC).", "rev-vdW-DF2 relaxation (74 atoms): 512 s on 8 vCPUs (Intel Xeon).", "rev-vdW-DF2 single point (74 atoms): 258 s on 8 vCPUs (Intel Xeon).", "vdW-DF2 relaxation (74 atoms): 404 s on 8 vCPUs (Intel Xeon).", "vdW-DF2 single point (74 atoms): 299 s on 8 vCPUs (Intel Xeon).", "RPBE relaxation (74 atoms): 430 s on 8 vCPUs (Intel Xeon).", "RPBE single point (74 atoms): 111 s on 8 vCPUs (AMD EPYC)."]}